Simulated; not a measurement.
{"step": "O–H → bare O + H on a nearby anion", "site": "a dangling bond on O, backed by one Si", "place": "5.3 Å into the amorphous SiO₂ from interface 1, strained Si₀.₇₅Ge₀.₂₅(001) under SiO₂", "stack": "SiO₂ on strained Si₀.₇₅Ge₀.₂₅(001)", "series": ["the step X–H → bare X + H on a nearby anion (X is the site's own atom), at the dangling bonds in a stack of SiO₂ on strained Si₀.₇₅Ge₀.₂₅(001)", "X–H → bare X + H on a nearby anion (X is the site's own atom), at the dangling bond that H115 leaves in a stack of SiO₂ on Si(001) (model 3), and in stacks of the same bonding, by the channel's share of Ge"], "model": "The clean cell has 208 atoms and is 10.9 × 10.9 Å in the plane. It repeats 18 Å of Si₀.₇₅Ge₀.₂₅ and 12 Å of amorphous SiO₂, with no vacuum. In the plane the Si₀.₇₅Ge₀.₂₅ has r²SCAN's lattice constant of Si (a = 5.444 Å). The alloy is ordered, but its atoms that bond to the film's anions are all Si, and so are those that bear H. Its band edges are those of a 16-atom cell of another order, which in r²SCAN lay within 0.06 eV (about 10% of the gap) of the mean of six random 64-atom ones. The film is one small, fully bonded network of about 2.2 g/cm³, which stands in for the glass. The channel's atoms with one, two and three bonds to O number 2, 5 and 2 at interface 1, and 2, 5 and 0 at interface 2. The cell has the bonds of a model of SiO₂ on Si(001). That is one of 48 networks that were annealed by switching bonds under a model of springs, with six H atoms on chosen sorts of site. The learned potential PET-MAD relaxed the lowest, and r²SCAN chose among eight for a low energy, a clean gap, a small field in the channel and a usual density. The cell was aged until 47 anneals and pushes with PET-MAD proposed nothing that r²SCAN put 0.01 eV lower. r²SCAN then relaxed its atoms and its period. A real interface has many local structures, and this is only one. The disorder of so small a cell leaves a built-in field of about 0.5 V/nm in the film, in HSE06, which shifts its levels with depth. The alloy's order has two planes of pure Si and two of half Ge in turn, which a trend with depth will follow. The three planes beside interface 2 have no Ge.", "method": "Plane-wave PAW DFT in our DFT code, with waves that fade out about a cutoff of 510 eV and end at 561, the one k-point (¼, ¼, ¼) and 0.01 eV of Gaussian smearing. A model of springs sketched routes for this step, with its possible partners and the sides from which they meet. PET-MAD and another learned potential followed those, and proposed 5 routes. The meta-GGA r²SCAN took a single point at each one's top, and relaxed the ends of each, with all atoms free in a fixed lattice. It ran a climbing-image nudged elastic band of five inner images on 2 of them, and the one with about the lowest top is given, with a preference for the named bonds and for low ends. The screened hybrid HSE06 then relaxed that route's ends and band again. The values in the double range-separated hybrid HISS are single points on HSE06's structures. The values in the GGA RPBE are single points on r²SCAN's structures. The periodic images of each stage's fitted dipole are removed by this study's own model of layered dielectrics. Every functional's start, top and end were solved with a search for lower electronic states. This is one step at one site of one model, and another mechanism can be lower. The energies have no vibrations, tunnelling or temperature.", "known_errors": "Against 10 measured activation energies of H₂'s reaction with dangling bonds and of the H's loss, with zero-point terms, HSE06 was 0.35 eV off on average (16% of their size). That missed our marks, but beat predicting no change between like cases. The others' mean misses were: HISS 0.36 eV (17%), r²SCAN 0.39 eV (18%). At the Si and Ge of a channel, its barriers counted from H₂ in the gas were on average 0.33 eV too low (21%), and its energies to free an H atom 0.48 eV too high (18%). Some of the measured barriers count from H₂ dissolved in the oxide, which could move that first error by 0.1 eV (6%) either way. Those are all in Si, SiGe, SiC or SiO₂, and no other material's, passivant's or step's energy was checked. In 162 cases drawn at random, a wider search from another seed found a top over 0.1 eV lower in r²SCAN for 11, by up to 1.05 eV (65% of its barrier). In 124 cases, VASP's r²SCAN barrier on the same structures differed by 0.01 eV on average (0.9%).", "conventions": "The reaction energy is the end's less the start's. Each is this route's own local minimum, with the reactants or the products side by side, and their lowest form can lie well under it. Atoms keep their numbers in the clean stack, but for added ones and the site's own H, which follow those, and z runs across the layers. Each near atom is given in one periodic image, so a bond may cross the cell's edge. An IAO charge is an atom's charge in our DFT code's intrinsic atomic orbitals.", "bonds_in_HSE06": {"broken": ["O114–H209"], "formed": ["O166–H209"]}, "barrier_eV": {"HSE06": 2.92, "HISS": 3.08, "r²SCAN": 2.89, "RPBE": 2.69}, "reverse_barrier_eV": {"HSE06": 0.44, "HISS": 0.51, "r²SCAN": 0.45, "RPBE": 0.38}, "reaction_energy_eV": {"HSE06": 2.48, "HISS": 2.57, "r²SCAN": 2.44, "RPBE": 2.31}, "agreement_of_the_functionals": {"spread_of_the_barrier": "0.39 eV, or 13% of HSE06's barrier", "all_give_the_reaction_energy_one_sign": true}, "paths": {"HSE06": {"distance_along_it_angstrom": [0.0, 1.32, 2.36, 3.92, 5.28, 6.96, 8.42], "uncorrected_energy_eV": [0.0, 0.12, 0.06, 0.25, 2.92, 2.53, 2.49], "lengths_angstrom": {"O114–H209": [0.96, 0.96, 0.96, 0.96, 1.61, 3.3, 3.58], "O166–H209": [2.99, 3.51, 3.14, 2.6, 1.06, 0.96, 0.97]}}, "r²SCAN": {"distance_along_it_angstrom": [0.0, 1.17, 2.55, 3.87, 4.97, 6.27, 7.26], "uncorrected_energy_eV": [0.0, 0.07, 0.27, 2.89, 2.61, 2.48, 2.45], "lengths_angstrom": {"O114–H209": [0.96, 0.96, 0.96, 1.63, 2.87, 3.51, 3.58], "O166–H209": [3.0, 3.08, 2.57, 1.07, 0.97, 0.97, 0.97]}}}, "hydrogen's_vibrations_in_r²SCAN": {"moving_atoms_with_all_others_held": ["H209"], "harmonic_modes_per_cm": {"start": [444, 874, 3646], "top": ["91i", 1258, 2288], "end": [408, 1037, 3593]}, "zero_point_energy_to_add_eV": {"barrier": {"H": -0.088, "D": -0.062}, "reverse_barrier": {"H": -0.092, "D": -0.065}, "reaction_energy": {"H": 0.005, "D": 0.003}}}, "rates": {"about": "Estimates as (kT/h) exp(−barrier/kT), with any zero-point term above, and with no entropy or tunnelling. They are for atoms that already lie as at that end, so the supply of a reactant isn't in them. A barrier under 0.15 eV has none, nor has a path with no top between its ends, or an end that is held or that lies over a dip. The isotope ratio is from the harmonic partition functions of the modes above. An error of 0.1 eV is a factor of 18 at 125 °C, and of 6 at 400 °C.", "forward at 125 °C": {"log10_per_second": {"HSE06": -22.9, "HISS": -25.0, "r²SCAN": -22.5, "RPBE": -20.0}, "spread_in_decades": 5.0, "rate_over_that_with_D_for_every_moving_H": 2.6}, "forward at 400 °C": {"log10_per_second": {"HSE06": -8.1, "HISS": -9.3, "r²SCAN": -7.8, "RPBE": -6.3}, "spread_in_decades": 3.0, "rate_over_that_with_D_for_every_moving_H": 2.0}, "reverse at 125 °C": {"log10_per_second": {"HSE06": 8.5, "HISS": 7.6, "r²SCAN": 8.4, "RPBE": 9.3}, "spread_in_decades": 1.7, "rate_over_that_with_D_for_every_moving_H": 2.7}, "reverse at 400 °C": {"log10_per_second": {"HSE06": 10.5, "HISS": 10.0, "r²SCAN": 10.5, "RPBE": 11.0}, "spread_in_decades": 1.0, "rate_over_that_with_D_for_every_moving_H": 2.0}}, "electrons_in_HSE06": {"gap of Si₀.₇₅Ge₀.₂₅, eV": 0.91, "start": {"iao_charges": {"H209": 0.4, "O114": -0.86, "O166": -0.92}}, "top": {"iao_charges": {"H209": 0.42, "O114": -1.0, "O166": -0.81}, "localised orbitals over the valence edge of Si₀.₇₅Ge₀.₂₅": [{"eV": -2.72, "spin": "both", "filling": 1.0, "largest_shares": {"O114": 0.39}}, {"eV": -2.72, "spin": "both", "filling": 1.0, "largest_shares": {"O114": 0.39}}]}, "end": {"iao_charges": {"H209": 0.45, "O114": -1.0, "O166": -0.76}, "localised orbitals over the valence edge of Si₀.₇₅Ge₀.₂₅": [{"eV": -2.3, "spin": "both", "filling": 1.0, "largest_shares": {"O114": 0.83}}, {"eV": -2.07, "spin": "both", "filling": 1.0, "largest_shares": {"O114": 0.8}}]}}, "ends_in_HSE06": {"start": [{"atom": "H209", "bonds_angstrom": {"O114": 0.96}}, {"atom": "O114", "bonds_angstrom": {"H209": 0.96, "Si124": 1.61}, "bond_angles_degrees": [120.6]}, {"atom": "O166", "bonds_angstrom": {"Si126": 1.616, "Si124": 1.636}, "bond_angles_degrees": [125.1]}], "end": [{"atom": "H209", "bonds_angstrom": {"O166": 0.966}}, {"atom": "O114", "bonds_angstrom": {"Si124": 1.514}}, {"atom": "O166", "bonds_angstrom": {"H209": 0.966, "Si126": 1.708, "Si124": 1.878}, "bond_angles_degrees": [116.5, 117.7, 117.8]}]}, "near_atoms_in_HSE06_angstrom": {"start": {"H209": [1.07, -1.3, 1.28], "O166": [0.69, 0.43, -1.12], "O114": [0.62, -1.71, 0.53], "Si124": [0.87, -1.19, -0.97], "Si126": [1.43, 1.54, -0.21], "O147": [0.43, 2.17, 0.89], "O168": [2.57, 0.72, 0.59], "O177": [-0.25, -1.92, -1.86], "O157": [2.34, -1.57, -1.53], "O148": [1.84, -0.33, 2.78], "O183": [2.15, 2.72, -1.04], "Si119": [3.01, 0.58, 2.12], "O162": [-0.14, -1.85, 3.63], "O204": [-0.75, 3.62, -2.14], "Si138": [-0.88, -3.28, -2.41], "Si142": [1.13, -0.97, 4.08], "Si127": [3.8, -2.19, -1.32], "O191": [-2.21, 1.88, -3.58], "O158": [4.3, -2.01, 0.21], "Si131": [-1.17, 3.13, -3.62], "O180": [4.42, -0.2, 2.12], "O192": [-0.21, -4.63, -1.81], "O190": [0.19, 2.66, -4.36], "O178": [2.22, -1.91, 4.81], "O208": [2.12, 1.05, -5.14], "Si99": [0.9, 2.02, -5.67]}, "top, those over 0.1 Å from the start": {"H209": [0.0, 0.0, 0.0], "O166": [0.5, 0.42, -0.84], "O114": [0.23, -1.48, 0.57], "Si124": [0.81, -1.42, -0.85], "Si126": [1.5, 1.57, -0.11], "O147": [0.58, 2.26, 1.0], "O177": [-0.1, -2.0, -2.04], "O157": [2.34, -1.59, -1.32], "O148": [1.91, -0.22, 2.87], "O183": [2.16, 2.64, -1.11], "Si138": [-0.87, -3.34, -2.5], "O158": [4.43, -2.06, 0.24]}, "end, those over 0.1 Å from the start": {"H209": [0.77, 0.71, -2.17], "O166": [0.77, 0.47, -1.23], "O114": [0.61, -1.45, 0.68], "Si124": [0.88, -1.35, -0.8], "O148": [1.87, -0.14, 2.93]}}, "other_routes_in_r²SCAN": ["Its end relaxed to the start's bonds, or most of the way.", "Its end relaxed to the start's bonds, or most of the way.", "Its top lies 0.10 eV over the given one's."], "run_times": ["r²SCAN relaxation in our DFT code (208 atoms): 37 s on 16 vCPUs (AMD EPYC).", "r²SCAN single point with a search for lower states in our DFT code (208 atoms): 97 s on 16 vCPUs (AMD EPYC).", "sketches of the reaction's routes from a model of springs: 3 s on 2 vCPUs (AMD EPYC).", "searches for saddles and their ends with a learned potential, and not DFT (208 atoms): 15 s on one shared H100.", "r²SCAN single point in our DFT code, 5 runs (208 atoms): 32 to 82 s each on 16 vCPUs (AMD EPYC, Intel Xeon).", "r²SCAN relaxation of a reaction's end in our DFT code, 10 runs (208 atoms): 46 to 215 s each on 16 vCPUs (AMD EPYC, AMD EPYC 9755, Intel Xeon).", "search of the reaction's routes with the learned potential PET-MAD (208 atoms): 803 s on 16 vCPUs (AMD EPYC).", "r²SCAN elastic band in our DFT code, 2 runs (208 atoms): 830 to 1,401 s each on 16 vCPUs (AMD EPYC, Intel Xeon).", "r²SCAN single point with a search for lower states in our DFT code, 3 runs (208 atoms): 10 to 11 s each on one H100.", "HSE06 relaxation in our DFT code (208 atoms): 221 s on 16 vCPUs (AMD EPYC).", "HSE06 single point with a search for lower states in our DFT code, 4 runs (208 atoms): 29 to 34 s each on one H100.", "HSE06 relaxation of a reaction's end in our DFT code, 2 runs (208 atoms): 12 to 15 s each on one H100.", "HSE06 elastic band in our DFT code (208 atoms): 96 s on one H100.", "HISS single point with a search for lower states in our DFT code, 3 runs (208 atoms): 44 to 45 s each on one H100.", "HISS single point with a search for lower states in our DFT code (208 atoms): 58 s on one H200.", "RPBE single point with a search for lower states in our DFT code, 3 runs (208 atoms): 9 to 10 s each on one H100.", "RPBE single point with a search for lower states in our DFT code (208 atoms): 51 s on 16 vCPUs (AMD EPYC).", "r²SCAN displacements of hydrogen in our DFT code, 3 runs (208 atoms): 127 to 189 s each on 16 vCPUs (AMD EPYC, Intel Xeon)."]}